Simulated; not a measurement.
{"formula": "TlCuFeF6", "space_group": "C2", "property": "effective masses", "method": {"name": "r²SCAN+U without spin–orbit coupling or phonons, as the bare bands' conductivity masses, averaged over each edge's carriers at 300 K", "program": "The DFT code and BoltzTraP2 26.3.1"}, "notes": ["A carrier's mass is the harmonic mean over directions.", "The distance to the next band is the least at one k-point, among the states within 0.1 eV of the edge.", "A density-of-states mass is that of one band with both spins which would hold as many carriers.", "The moments are held in their order, which a real crystal may have lost at 300 K. Another order, even of nearly the same energy, can halve or double a heavy mass.", "Values are capped at 50 mₑ. A heavier mass is only rough, and the interpolation's noise can make it far too light.", "These masses can depend strongly on the U, and with the same U two codes differed by a quarter in one of our tests. Real carriers in such a crystal may hop as small polarons, which are left out.", "Coordinates of k are in the reciprocal axes of the conventional cell.", "The remaining notes are on the crystal's structure and ground state.", "r²SCAN+U can choose the wrong magnetic order, or give one to a crystal that really has none."], "caution": "Some of these results are doubtful; see the notes after them.", "values": {"electron_mass_mₑ": 35, "electron_masses_by_direction_mₑ": {"at 6° from [101]": 19, "along b": 43, "at 2° from [10−1]": "over 50"}, "electron_density_of_states_mass_mₑ": 14, "effective_density_of_conduction_states_at_300_K_per_cm3": 1.3e+21, "conduction_bottom_at": "zone-boundary point k = (0, 1, 0)", "distance_to_the_next_conduction_band_of_its_spin_eV": 3.24, "distance_to_the_conduction_bottom_of_the_other_spin_eV": 0.73, "hole_mass_mₑ": 47, "hole_masses_by_direction_mₑ": {"at 2° from [10−1]": 30, "at 3° from [101]": "over 50", "along b": "over 50"}, "hole_density_of_states_mass_mₑ": 17, "effective_density_of_valence_states_at_300_K_per_cm3": 1.7e+21, "valence_top_at": "near k = (0.21, 0.02, 0.49)", "distance_to_the_next_valence_band_of_its_spin_eV": 0.62, "distance_to_the_valence_top_of_the_other_spin_eV": 0.5}, "structure": {"cell": {"a": 5.505, "b": 8.991, "c": 5.991, "beta": 92.11}, "sites": [["Tl", "2a", 0, 0, 0], ["Cu", "2b", 0, 0.326, 0.5], ["Fe", "2b", 0, 0.6642, 0.5], ["F", "4c", 0.1191, 0.4898, 0.6778], ["F", "4c", 0.1586, 0.7948, 0.7051], ["F", "4c", 0.1935, 0.1794, 0.6597]], "relaxed_in": "r²SCAN+U (U = 2.5 eV on Fe)", "starting_structure": "a calculated one from the Alexandria database"}, "ground_state": {"method": "r²SCAN+U", "program": "dft", "energy_above_hull_meV_per_atom": 38, "magnetic_order": "ferrimagnetic", "kind_of_order_is_decided_in_this_method": false}, "notes_on_the_results": {"notes": ["Electrons, whose edge lies at the zone-boundary point k = (0, 1, 0): 19.0 mₑ at 6° from [101], 43.1 along b and 110 at 2° from [10−1], with a harmonic mean of 35.2. Their density-of-states mass, that of one band with both spins which would hold as many carriers as all their valleys do, is 14.2 mₑ. At the edge's own wavevector, the next band of its spin lies 3.48 eV higher. Among the states within 0.1 eV of the edge, that vertical distance falls to about 3.24 eV. The other spin's edge lies about 0.73 eV higher.", "Holes, whose edge lies at a point near k = (0.21, 0.02, 0.49): 30.4 mₑ at 2° from [10−1], 54 at 3° from [101] and 81 along b, with a harmonic mean of 47.0. Their density-of-states mass, that of one band with both spins which would hold as many carriers as all their valleys do, is 16.5 mₑ. At the edge's own wavevector, the next band of its spin lies 0.80 eV lower. Among the states within 0.1 eV of the edge, that vertical distance falls to about 0.62 eV. The other spin's edge lies about 0.50 eV lower.", "HSE06 puts the conduction bottom at zone-boundary point k = (0.5, 0.5, −0.5), so the electrons' masses may differ from these.", "HSE06 puts the valence top near k = (0.5, 0, −0.33), so the holes' masses may differ from these.", "The gap of these bands, 1.49 eV, is well under HSE06's, 3.82, but HSE06 can overstate the gaps of such compounds, so either may be the nearer.", "The remaining notes are on the crystal's structure and ground state.", "The magnetic order is undecided, since the lowest states are too close to rank with confidence.", "The crystal has moments on Cu, which has no U, and in our tests on such compounds the gap in r²SCAN+U was typically a third of HSE06's."], "on_the_method": {"known_error": "We have no test on magnets or on bands as narrow as its electrons' and holes', whose masses depend strongly on the functional and the U, and whose real carriers often hop as small polarons."}}, "run_times": {"this_property": ["r²SCAN+U single point with band energies, 5 runs (9 atoms, 294 k-points, spin-polarised): from 19 s (bands at 2 k-points) to 43 s (bands at 320 k-points) on 16 vCPUs (Intel Xeon), summing to 2.5 min.", "BoltzTraP2, band interpolation and Boltzmann transport (9 atoms, 2 bands, 131 irreducible k-points): 3 s on 4 vCPUs (Intel Xeon).", "Together these used 40 vCPU-minutes."]}}